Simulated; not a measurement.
{"formula": "K3OsH7", "space_group": "Fmm2", "property": "orbital make-up of the electronic states", "method": {"name": "r²SCAN, with Löwdin's projections of the states", "program": "our DFT code", "known_error": "In our tests on 61 crystals, our DFT code and VASP agreed within 0.05 eV on a centre and 1 point on a share nine times in ten, but another choice of orbitals often changes a share by 10 to 60% of itself, and typically moves a centre by 0.1 eV, or by 0.3 for an early metal's d and 0.7 for a metal's p."}, "notes": ["Our DFT code projects the states on free atoms' orbitals, made orthogonal by Löwdin's method, and our own script averages over energy, so counts and shares are approximate.", "A shell's centre is the mean energy of the middle 80% of its filled states, over all its element's atoms, and its marks are the means around their 10% and 90% points. Its count includes its share of the bonds, so a formally empty shell has one too.", "Energies are from the valence-band top, and states are counted down to −12 eV, or −17 for K 3p. A shell may have gaps between its marks, so its centre is a mean and needn't be a level. Weight in a distant band can pull a mark far out, and the centre too.", "The shares of the highest filled and the lowest empty state are means over any states that are degenerate with them. Those within 0.3 eV can differ, since a flatter band nearby can outweigh that state.", "These states are calculated without spin–orbit coupling, which would split Os 5d.", "The remaining notes are on the crystal's structure and ground state.", "The gap in r²SCAN is typically 20 to 30% too narrow, by our tests.", "With spin–orbit coupling a gap in r²SCAN is usually too narrow, so it needn't be nearer the real one than the gap without."], "caution": "Some of these results are doubtful; see the notes after them.", "values": {"filled_shells": {"K 3p": {"electrons_per_atom": 6.0, "centre_eV": -14.0, "lower_mark_eV": -14.7, "upper_mark_eV": -13.7}, "Os 5d": {"electrons_per_atom": 7.3, "centre_eV": -1.77, "lower_mark_eV": -4.1, "upper_mark_eV": 0.0}, "H 1s": {"electrons_per_atom": 1.3, "centre_eV": -3.17, "lower_mark_eV": -5.8, "upper_mark_eV": -1.9}}, "shares_within_0.3_eV_of_the_valence_band_top_percent": {"Os 5d": 95, "the rest": 4}, "shares_within_0.3_eV_of_the_conduction_band_bottom_percent": {"Os 5d": 26, "H 1s": 19, "the rest": 55}, "shares_of_the_highest_filled_state_percent": {"Os 5d": 98, "the rest": 2}, "shares_of_the_lowest_empty_state_percent": {"Os 5d": 27, "H 1s": 13, "the rest": 60}}, "structure": {"cell": {"a": 8.327, "b": 8.837, "c": 8.149}, "sites": [["K", "4a", 0, 0, 0], ["K", "8b", 0.25, 0.25, 0.2358], ["Os", "4a", 0, 0, 0.4804], ["H", "4a", 0, 0, 0.6873], ["H", "8c", 0, 0.1955, 0.4808], ["H", "8d", 0.1141, 0, 0.3138], ["H", "8d", 0.193, 0, 0.5388]], "relaxed_in": "r²SCAN", "starting_structure": "a calculated one from the Alexandria database"}, "ground_state": {"method": "r²SCAN", "program": "our DFT code", "energy_above_hull_meV_per_atom": 8, "magnetic_order": "none"}, "notes_on_the_results": {"notes": ["The highest energy at which K 3p holds most of the states is −13.64 eV, and the next band begins 6.60 eV above that.", "The rest of the states lies in shells that aren't named, such as most elements' outer s, or in no orbital, as between the atoms. At the conduction-band bottom it is so large that the named shells are a poor description. Most metals' empty p shells aren't projected on, so their neighbours' counts and shares take in part of that weight.", "The remaining notes are on the crystal's structure and ground state.", "The crystal lies 8 meV per atom above another structure of this formula, one built by analogy with a form of Na₃OsH₇, in space group P4_2/mnm."]}, "run_times": {"this_property": ["Our DFT code, r²SCAN single point with density of states (11 atoms, 6×6×6 k-mesh, 13×13×13 k-mesh for the density of states): 18 s on 16 vCPUs (AMD EPYC)."]}}